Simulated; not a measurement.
{"formula": "NbFeRu2", "space_group": "Fm-3m", "property": "Mössbauer parameters", "of": {"nucleus": "99Ru"}, "method": {"name": "r²SCAN", "program": "dft", "known_error": "In our tests its isomer shifts missed 11 measured ones by 0.06 mm/s on average, of a range of 1.9."}, "notes": ["The parameters are for atoms at rest. Velocities are for the γ ray of 89.4 keV.", "The hyperfine field rests on the calculated magnetic order, leaves out its orbital and dipolar parts, which can be as large, and isn't given as a value. In our tests on two oxides, with parallel spins, it was 0.9 and 2.9 times the measured one.", "The isomer shift is against Ru metal, from the density at the nucleus by a straight line that is fitted to the measured shifts of 11 sites. Four of those are complex ions, which we calculated in salts of our own choice.", "The remaining notes are on the crystal's structure and ground state.", "r²SCAN can give a metal moments that are too large, or that the real one lacks, and can choose the wrong order."], "caution": "The crystal's structure or ground state is in some doubt; see the notes after the results.", "structure": {"cell": {"a": 6.153}, "sites": [["Nb", "4a", 0, 0, 0], ["Fe", "4b", 0.5, 0.5, 0.5], ["Ru", "8c", 0.25, 0.25, 0.25]], "relaxed_in": "r²SCAN", "starting_structure": "a calculated one from the Alexandria database"}, "values": {"sites": {"Ru": {"isomer_shift_mm_per_s": -0.13, "quadrupole_coupling_mm_per_s": 0, "contact_hyperfine_field_T": null}}}, "ground_state": {"method": "r²SCAN", "program": "dft", "energy_above_hull_meV_per_atom": 0, "magnetic_order": "ferromagnetic"}, "notes_on_the_results": {"notes": ["At Ru the calculation gives a contact hyperfine field of −33.4 T, counted as positive along the crystal's net spin moment.", "By Löwdin's projections, Ru's d orbitals hold 7.41 electrons. These counts move charge from anions to cations, so they compare only between sites with like neighbours, and to about 0.03 electron.", "The remaining notes are on the crystal's structure and ground state.", "The ground state leaves out spin–orbit coupling, which is strong on Ru, and can change or remove the moments, and with them the order and any gap."]}, "run_times": {"this_property": ["r²SCAN single point with electric field gradients (4 atoms, 26×26×26 k-mesh, spin-polarised): 41 s on 16 vCPUs (Intel Xeon).", "r²SCAN single point with electric field gradients (4 atoms, 19×19×19 k-mesh, spin-polarised): 63 s on 4 vCPUs (Intel Xeon).", "r²SCAN single point (4 atoms, 15×15×15 k-mesh, spin-polarised): 47 s on 4 vCPUs (Intel Xeon).", "Together these used 18 vCPU-minutes."]}}